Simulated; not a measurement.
{"title": "A matched pair for the selective deposition of HfO₂: HfCl₄, with no inhibitor, on NH-covered TiN and on SiO₂", "precursor": "HfCl₄ [hafnium tetrachloride]", "series": ["Selective deposition: HfCl₄ [hafnium tetrachloride], with no inhibitor, on two surfaces. The first is each member in turn, and the second is amorphous SiO₂ with 4.1 OH per nm²", "Selective deposition: each precursor, with no inhibitor, on two surfaces. The first is TiN(111), with a full layer of NH in the places of the next N, and the second is amorphous SiO₂ with 4.1 OH per nm²"], "method": "Plane-wave PAW DFT, on periodic slabs. Learned potentials quenched any glass and proposed the poses and paths, and r²SCAN+rVV10 refined the lowest, so it gives the structures, bond lengths and charges. The other functionals' energies are single points on those structures, with hybrids only where the slab has a gap. A lower pose or path may exist, and only a few sorts of first reaction were searched.", "known_errors": "Such calculations failed our test of whether they predict a measured selectivity. A kinetic rule, which we fixed beforehand, turned their energies into a call of growth on one surface, on the other, or with no selectivity. It was right for 22 of 50 published cases (44%), where always saying “no selectivity” is right for 25. Of the 25 selective cases it got 6 and had 3 backwards, and it called 9 of the other 25 selective. Where all the functionals agreed it was right for 19 of 38. On 24 further cases it got 11, as does that same guess. This tests the slabs, the energies and that rule together, and says nothing of any one energy's accuracy. The simpler comparisons of rates that are given here weren't tested themselves, and neither they nor the methods' agreement should be read as a forecast of whether or where a film grows. Each surface is one small, ideal patch, which is taken to stay as it is. A rate is that of the most reactive site that was found, however scarce, so a face with few such sites can seem as reactive as one with many. Steps, grain boundaries, dirt, later reactions, the precursor's decomposition in the gas and the growth of nuclei are left out, so a ratio of first steps' rates isn't a film's selectivity. This method's transition states missed our check against measurements: r²SCAN+rVV10 put 18 of 19, mostly of small molecules on silicon and metals, lower against the gas than experiments do, and was off by 0.38 eV on average (76% of their mean size, or 3.7 decades in a rate at 250 °C), and rev-vdW-DF2 by 0.30 eV (59%). A second check judged r²SCAN+rVV10's mean errors by pass marks that we fixed beforehand. Its measurements are mostly of small molecules, and its desorptions mostly of weakly bound ones, near 200 K. The 55 free-energy barriers to desorption from metals were 22% off, mostly too high, which passes, but is no better than guessing one value for all (rev-vdW-DF2 was 30% off, mostly too low, and misses). Without Au and Ag r²SCAN+rVV10's error is 32%, which would miss. The 31 on bare oxides and graphite were 18% off, which passes (rev-vdW-DF2 was 29% off, and misses). The 20 prefactors of desorption were 1.5 decades off, mostly too high, which only just passes, but is no better than guessing one value for all. The 16 free-energy barriers to a first reaction on metals were 26% off, mostly too low, which misses (rev-vdW-DF2 was 26% off, mostly too low, and misses). The 14 free-energy barriers to a layer's decomposition on metals were 51% off, mostly too high, which misses, and is no better than guessing one value for all (rev-vdW-DF2 was 50% off, and misses). The worst was four times too high, in a perfect layer that left its fragments no free site, and 3 more layers gave no value. The 10 chances that a precursor reacts at a collision were 4.2 decades off, too high in 8, which misses, and is no better than guessing one value for all (rev-vdW-DF2 was 4.0 decades off, too high in 8, and misses). About half of those references are our estimates from the dose that saturates a face, whereas the calculation is for its best site. The 12 chances that H₂ or CH₄ reacts at a collision with a metal were 1.6 decades off, too high in 12, which passes (rev-vdW-DF2 was 1.0 decades off, too high in 10, and passes). The 43 full layers' densities were 27% off, which misses. On metals the outcome was right for 42 of 43 molecules that react on heating, and 18 of 27 that leave whole, which misses. Another 5 of its slowest cases hadn't ended. No rate was checked for a precursor of Mo, Ru or Hf, on a native oxide, or for any precursor on a layer. The SiO₂ slab isn't in its lowest form. The values here count from the slab as it was prepared, unless they say otherwise.", "definitions": "Energies are electronic ones, in eV, with no zero-point term. A binding energy, a top and a reaction energy count from the surface and the molecule apart, and are negative where they lie lower. A reaction's top is its highest saddle, or what stands in for one, and its products may lie higher still. Its barrier is that top above the whole molecule's bound state, as it's given. No barrier was searched between that state and the gas or a path's start, so the desorption barrier is taken as the binding's size. A reaction's values are those of the site where its path was followed, and its product may lie lower at another. A table of the fastest reaction's rates takes each method's own fastest at each temperature. A star marks what is bound to the surface, and ·H a molecule or ligand that has taken up a hydrogen.", "rates": {"about": "Rates are by transition-state theory, from each named method's energies on r²SCAN+rVV10's structures, with a value for each temperature. The spread is the range of the methods' logarithms. rev-vdW-DF2 and optB88-vdW are close kin, so their agreement shows little. Gases are ideal, with their translation, rigid rotation, symmetry number and spin. Calculated vibrations are r²SCAN+rVV10's harmonic ones, of the whole molecule and of the surface's light atoms that it engages. A small imaginary one counts as real, and any under 50 cm⁻¹ is raised to that. Every site is taken to cover 0.2 nm², to match the calculated one, to ignore its neighbours and to trap each molecule that strikes it while it's empty. Desorption follows from that by detailed balance. “At once” marks a constant over kT/h, about 10¹³ s⁻¹, where this theory fails and no spread is given. A reaction's rate is how fast an unreacted site is converted for good, if that were its only reaction. A product can fall back until its by-product leaves, or until a further step uses it up, which is assumed to take a second. Only the time that a site spends unreacted is counted, so a rate can exceed that step's. The rate includes the wait for a molecule, so it can't exceed the collisions, and methods that all reach that limit may still differ on the barrier. Tunnelling, other conformers and a weakly bound molecule's free gliding are left out, so the spread isn't the whole error. These are single steps on an ideal face, and not rates of growth.", "celsius": [150, 250, 350], "pressures_Pa": {"precursor": 10}}, "surfaces": {"NH-covered TiN": {"is": "TiN(111), with a full layer of NH in the places of the next N", "note": "The full, ordered layer is an idealised ending.", "work_function_eV": {"r²SCAN+rVV10": 2.49}}, "SiO₂": {"is": "amorphous SiO₂ with 4.1 OH per nm²", "note": "This is one patch of 1.5 nm² of one glass, whose sites differ from each other and from other patches'. It has strained small rings, and hollows about 5 Å deep.", "slab's_band_edges_from_the_vacuum_eV": {"r²SCAN+rVV10": {"highest_filled": -8.15, "lowest_empty": -1.93}, "HSE06-D3(BJ)": {"highest_filled": -9.09, "lowest_empty": -1.75}}}}, "precursor_on_the_clean_surfaces": {"NH-covered TiN": {"cell": "0.93 nm², 120 atoms before the gas, 3×3 k-points and 540 eV", "whole_molecule": {"held_by": "2 bonds between its Hf and the face's N and 8 hydrogen bonds between its Cl and the face's H", "shortest_distances_Å": {"its Hf to the face's N": 2.28, "its Cl to the face's H": 2.26}, "its_most_stretched_bond": "Hf–Cl, by 8%", "bader_charge_of_the_bound_molecule_e": -0.19, "binding_energy_eV": {"r²SCAN+rVV10": -1.57, "rev-vdW-DF2": -1.31, "optB88-vdW": -1.43, "spread": "0.26 eV (17%)"}, "vibrations": "calculated", "desorption": {"log10_prefactor_per_second_at_250_C": 17.7, "log10_rate_constant_per_second": {"r²SCAN+rVV10": [0.2, 3.6, 5.9], "rev-vdW-DF2": [3.3, 6.1, 8.0], "optB88-vdW": [1.9, 5.0, 7.0], "spread": [3.1, 2.5, 2.1]}}}, "fastest_reaction_by_r²SCAN+rVV10_at_250_C": {"equation": "N–H* + HfCl₄ → N–HfCl₃* + HCl", "sort": "exchange of its Cl with the face's N–H", "lengths_at_its_top_Å": {"N–H, parting": 1.45, "H–Cl, forming": 1.49, "Hf–N, forming": 2.2}, "barrier_eV": {"r²SCAN+rVV10": 0.43, "rev-vdW-DF2": 0.37, "optB88-vdW": 0.41, "spread": "0.06 eV (14%)"}, "top_eV": {"r²SCAN+rVV10": -1.14, "rev-vdW-DF2": -0.95, "optB88-vdW": -1.02, "spread": "0.19 eV (17%)"}, "reaction_energy_with_the_by_product_in_the_gas_eV": {"r²SCAN+rVV10": -1.2, "rev-vdW-DF2": -1.04, "optB88-vdW": -1.11, "spread": "0.16 eV (13%)"}, "desorption_barrier_of_the_by_product_eV": {"r²SCAN+rVV10": 0.44, "rev-vdW-DF2": 0.4, "optB88-vdW": 0.46, "spread": "0.06 eV (14%)"}, "vibrations": "calculated", "log10_prefactor_per_second_at_250_C": 12.9}, "log10_rate_of_the_fastest_reaction_per_site_per_second": {"r²SCAN+rVV10": [4.2, 4.1, 4.1], "rev-vdW-DF2": [4.2, 4.1, 4.1], "optB88-vdW": [4.2, 4.1, 4.1], "spread": [0.0, 0.0, 0.0]}}, "SiO₂": {"cell": "1.45 nm², 101 atoms before the gas, 1×1 k-points and 540 eV", "whole_molecule": {"held_by": "2 bonds between its Hf and the face's O and 2 hydrogen bonds between its Cl and the face's H", "shortest_distances_Å": {"its Hf to the face's O": 2.32, "its Cl to the face's H": 2.36}, "its_most_stretched_bond": "Hf–Cl, by 6%", "bader_charge_of_the_bound_molecule_e": -0.04, "binding_energy_eV": {"r²SCAN+rVV10": -1.32, "rev-vdW-DF2": -1.03, "optB88-vdW": -1.28, "HSE06-D3(BJ)": -1.36, "ωB97M-V": -1.44, "spread": "0.41 eV (31%)"}, "vibrations": "calculated", "desorption": {"log10_prefactor_per_second_at_250_C": 17.4, "log10_rate_constant_per_second": {"r²SCAN+rVV10": [3.0, 5.7, 7.6], "rev-vdW-DF2": [6.4, 8.5, 9.9], "optB88-vdW": [3.5, 6.2, 8.0], "HSE06-D3(BJ)": [2.5, 5.4, 7.3], "ωB97M-V": [1.6, 4.6, 6.7], "spread": [4.8, 3.9, 3.2]}}}, "fastest_reaction_by_r²SCAN+rVV10_at_250_C": {"equation": "O–H* + HfCl₄ → O–HfCl₃* + HCl", "sort": "exchange of its Cl with the face's O–H", "lengths_at_its_top_Å": {"O–H, parting": 1.39, "H–Cl, forming": 1.43, "Hf–O, forming": 2.1}, "barrier_eV": {"r²SCAN+rVV10": 0.59, "rev-vdW-DF2": 0.57, "optB88-vdW": 0.59, "HSE06-D3(BJ)": 0.63, "ωB97M-V": 0.72, "spread": "0.15 eV (25%)"}, "top_eV": {"r²SCAN+rVV10": -0.73, "rev-vdW-DF2": -0.47, "optB88-vdW": -0.69, "HSE06-D3(BJ)": -0.73, "ωB97M-V": -0.72, "spread": "0.26 eV (36%)"}, "reaction_energy_with_the_by_product_in_the_gas_eV": {"r²SCAN+rVV10": -0.56, "rev-vdW-DF2": -0.43, "optB88-vdW": -0.59, "HSE06-D3(BJ)": -0.66, "ωB97M-V": -0.67, "spread": "0.24 eV (43%)"}, "desorption_barrier_of_the_by_product_eV": {"r²SCAN+rVV10": 0.5, "rev-vdW-DF2": 0.4, "optB88-vdW": 0.49, "HSE06-D3(BJ)": 0.43, "ωB97M-V": 0.49, "spread": "0.10 eV (20%)"}, "vibrations": "calculated", "log10_prefactor_per_second_at_250_C": 12.5}, "log10_rate_of_the_fastest_reaction_per_site_per_second": {"r²SCAN+rVV10": [4.2, 4.1, 4.0], "rev-vdW-DF2": [4.1, 3.7, 3.1], "optB88-vdW": [4.2, 4.1, 4.0], "HSE06-D3(BJ)": [4.2, 4.1, 4.0], "ωB97M-V": [4.1, 4.1, 4.0], "spread": [0.1, 0.4, 0.9]}}}, "comparison": {"about": "These are calculated steps on ideal slabs, and no forecast of whether or where a film grows, even where the methods agree. A rule that we built on such steps called 22 of 50 published cases of selective deposition rightly (44%), where always saying “no selectivity” gets 25. What follows comes from the same states as the rates above. The precursor's uptake is how often an empty site gains it for at least a second. Where the bound molecule stays that long, every collision is assumed to count, less any that a calculated saddle before that state turns back. Otherwise it's the collisions times the chance of its likeliest reaction that leaves its central atom there. It has a range where a product can fall back or carry that atom off, or where the whole molecule, if it ignored its neighbours, would fill most sites but leaves within a second, as the further step that uses that state up takes a second or no time. Where r²SCAN+rVV10 has a by-product leave within that second, its calculated exit is the further step, and gives no range.", "log10_of_the_precursor's_uptake_on_NH-covered TiN_over_that_on_SiO₂": {"r²SCAN+rVV10": [0.0, 0.0, 0.0], "rev-vdW-DF2": [0.1, 0.4, 1.0], "optB88-vdW": [0.0, 0.0, 0.1], "spread": [0.1, 0.4, 1.0]}, "at_250_C": "By r²SCAN+rVV10, on NH-covered TiN the precursor is taken up by reacting (N–H* + HfCl₄ → N–HfCl₃* + HCl), at about 10^4 s⁻¹. On SiO₂ the precursor is taken up by reacting (O–H* + HfCl₄ → O–HfCl₃* + HCl), at about 10^4 s⁻¹. Its calculated uptake is within tenfold on the two by all 3 methods. It's over 1 s⁻¹ on both by all 3 methods."}, "run_times": {"about": "Measured hours of all the calculations that this pair draws on, most of which other records share. A card is a GPU.", "programs": ["dft", "dft", "PET-MAD-S 1.6.0", "simple-dftd3 1.7"], "r²SCAN+rVV10": {"core_hours": 264.9}, "rev-vdW-DF2": {"core_hours": 11.1}, "optB88-vdW": {"core_hours": 14.32}, "HSE06-D3(BJ)": {"core_hours": 0.09, "card_hours": 0.02}, "ωB97M-V": {"core_hours": 0.2, "card_hours": 0.05}, "searches, and other runs": {"core_hours": 53.19, "card_hours": 0.03}}}